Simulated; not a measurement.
{"formula": "Ca4Pd2Zn3", "space_group": "C2/m", "property": "electric field gradients and quadrupole couplings", "method": {"name": "r²SCAN", "program": "our DFT code", "known_error": "In our tests on 74 crystals, 83 quadrupole couplings of various elements lay typically 10% from the measured ones, and within 25% four times in five, though small ones can be far off."}, "notes": ["The gradients are for atoms at rest. Vzz is the tensor's principal value of largest size. A coupling is the size of eQVzz/h, for the isotope's tabulated quadrupole moment Q (Stone, IAEA, INDC(NDS)-0833, 2021). A site's number counts its element's sites in the structure's order.", "The gradient at Pd is what is left of large parts that cancel. In our repeats of gradients over 0.3 × 10²¹ V/m² that passed our other checks, our DFT code's and VASP's sizes differed by over a quarter at 3 of 36 sites of Pd and 12 of 55 of Pt."], "caution": "Some of these results are doubtful; see the notes after them.", "values": {"sites": {"Ca1": {"Vzz_1e21_V_per_m2": 2.02, "asymmetry": 0.59, "isotope": "43Ca", "quadrupole_coupling_size_MHz": 2.0, "highest_NQR_line_MHz": 0.412}, "Ca2": {"Vzz_1e21_V_per_m2": -1.9, "asymmetry": 0.61, "isotope": "43Ca", "quadrupole_coupling_size_MHz": 1.87, "highest_NQR_line_MHz": 0.385}, "Pd": {"Vzz_1e21_V_per_m2": 8.07, "asymmetry": 0.52, "isotope": "105Pd", "quadrupole_coupling_size_MHz": 129, "highest_NQR_line_MHz": 36.9}, "Zn1": {"Vzz_1e21_V_per_m2": 6.89, "asymmetry": 0.36, "Vzz_axis": "at 88° to its shortest bond (to Pd)", "isotope": "67Zn", "quadrupole_coupling_size_MHz": 20.3, "highest_NQR_line_MHz": 5.95}, "Zn2": {"Vzz_1e21_V_per_m2": 4.5, "asymmetry": 0.55, "Vzz_axis": "at 89° to its shortest bond (to Pd)", "isotope": "67Zn", "quadrupole_coupling_size_MHz": 13.3, "highest_NQR_line_MHz": 3.78}}}, "structure": {"cell": {"a": 15.752, "b": 4.062, "c": 7.111, "beta": 109.51}, "sites": [["Ca", "4i", 0.2305, 0, 0.1898], ["Ca", "4i", 0.4254, 0, 0.6294], ["Pd", "4i", 0.4052, 0, 0.0481], ["Zn", "2a", 0, 0, 0], ["Zn", "4i", 0.0972, 0, 0.7303]], "relaxed_in": "r²SCAN", "starting_structure": "a calculated one from the Alexandria database"}, "ground_state": {"method": "r²SCAN", "program": "our DFT code", "energy_above_hull_meV_per_atom": 49, "magnetic_order": "none"}, "notes_on_the_results": {"notes": ["At Ca1, Ca2 and Pd, a coarser mesh of k-points may change the gradient by up to a quarter, or by 0.04 × 10²¹ V/m² where it is small."]}, "run_times": {"this_property": ["Our DFT code, r²SCAN single point with electric field gradients, 2 runs (9 atoms): 23 s (972 k-points) and 37 s (1,920 k-points) on 16 vCPUs (AMD EPYC)."]}}